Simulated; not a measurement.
{"material": "amorphous Ge₄₅Te₅₅", "nominal_atomic_percent": {"Ge": 45.0, "Te": 55.0}, "how_its_cells_were_made": "A learned potential (a NEP) cooled 6 melts of about 100 atoms (starting temperature 1200 K) at 0.7 to 6.3 K/ps, under 0.3 GPa, and another, PET-MAD, annealed them. VASP, in r²SCAN+rVV10 without spin, then relaxed each glass's atoms and volume at 0 K. The melts were cooled under a load, which was chosen to bring six trial glasses near their measured densities. So fast a quench leaves more disorder than a real glass has, and the composition may really crystallise or unmix.", "cell": "Number 2 of 6. One cell's values scatter about the glass's.", "atoms_in_the_cell": {"Ge": 45, "Te": 55}, "structure": {"method": "A learned potential's quench, last relaxed in r²SCAN+rVV10 by our DFT code.", "cubic_cell_side_angstrom": 14.558, "positions_angstrom": {"Ge": [[11.65, 4.72, 0.83], [5.3, 2.1, 12.8], [1.25, 9.34, 12.02], [13.78, 1.62, 2.36], [8.14, 3.6, 2.53], [6.86, 11.91, 6.48], [2.17, 11.18, 3.35], [8.76, 8.45, 5.77], [1.72, 4.82, 2.46], [3.75, 13.39, 12.22], [5.06, 13.62, 4.28], [14.4, 4.9, 7.68], [4.25, 3.3, 5.25], [4.62, 7.99, 11.76], [12.39, 0.5, 6.71], [12.05, 13.48, 12.13], [5.87, 4.69, 1.91], [6.4, 1.08, 7.14], [8.02, 4.69, 13.19], [7.91, 5.89, 9.46], [6.61, 8.34, 13.57], [2.09, 1.84, 5.86], [8.3, 8.2, 8.2], [14.45, 7.25, 4.52], [8.69, 0.86, 8.15], [5.49, 5.67, 5.62], [12.92, 5.8, 3.11], [5.88, 10.7, 2.12], [11.04, 7.53, 5.51], [8.74, 12.01, 14.38], [13.48, 2.01, 12.56], [12.08, 12.14, 1.32], [3.49, 1.36, 9.38], [13.19, 11.15, 5.22], [1.2, 14.08, 5.22], [1.43, 1.31, 12.27], [5.04, 11.69, 13.57], [8.24, 7.26, 3.52], [9.59, 2.24, 10.29], [0.02, 5.68, 13.4], [11.41, 5.63, 11.45], [12.9, 11.09, 12.28], [10.29, 0.84, 0.46], [10.27, 11.53, 7.74], [4.92, 7.62, 7.42]], "Te": [[9.84, 13.31, 2.18], [3.06, 0.43, 14.18], [8.34, 12.85, 8.93], [13.27, 8.64, 6.55], [13.63, 9.11, 10.6], [8.07, 5.23, 5.69], [7.75, 1.88, 0.5], [12.9, 0.62, 10.33], [5.36, 5.12, 13.93], [11.39, 8.06, 2.96], [9.06, 5.73, 1.01], [3.12, 3.19, 11.36], [13.97, 4.46, 11.14], [1.64, 8.44, 3.01], [9.86, 0.54, 5.84], [2.65, 14.12, 3.07], [8.15, 9.58, 1.72], [3.82, 3.08, 2.44], [9.52, 13.94, 12.49], [13.26, 14.25, 14.42], [7.11, 10.69, 12.26], [14.02, 10.51, 2.46], [6.02, 13.14, 1.1], [11.28, 2.45, 2.57], [5.4, 6.99, 3.21], [7.15, 3.36, 10.93], [10.52, 4.46, 9.04], [11.61, 4.98, 5.33], [1.03, 2.43, 8.22], [12.65, 12.53, 7.92], [4.03, 9.73, 0.47], [5.21, 3.17, 8.1], [1.05, 6.47, 9.57], [0.61, 11.29, 13.61], [11.04, 10.38, 14.06], [3.34, 10.04, 10.6], [10.32, 9.46, 9.31], [2.3, 8.24, 7.55], [4.57, 13.67, 7.05], [8.6, 7.09, 11.89], [10.79, 3.44, 13.03], [6.32, 1.7, 4.58], [12.74, 7.25, 14.12], [5.02, 6.3, 9.75], [1.33, 11.48, 5.96], [0.34, 3.32, 4.36], [0.54, 3.58, 0.33], [2.23, 7.17, 13.23], [9.63, 10.98, 5.26], [5.73, 14.54, 10.99], [6.2, 9.91, 8.31], [1.63, 13.69, 10.69], [1.75, 5.87, 5.96], [4.9, 10.59, 4.53], [13.28, 14.11, 4.25]]}}, "density": {"method": "The volume that VASP's r²SCAN+rVV10 gave after the learned potential's quench.", "known_error": "It was about 4% under the measured density in 32 chalcogenide glasses and films.", "g_per_cm3": 5.54}, "thermal_conductivity": {"method": "Calculated by the harmonic theory of Allen and Feldman, in r²SCAN+rVV10 without spin, by our plane-wave PAW DFT code. That relaxed the cell's atoms again at its volume, to 0.003 eV/Å, and found its force constants by perturbation theory, at 300 eV and Γ. They were interpolated to 4×4×4 wavevectors. The long-ranged forces of the Born charges are left out in this cell, where the filled and empty levels at that k-point, which may be a defect's, lie within 0.5 eV, and the levels there are smeared by 0.05 eV. A mode's diffusivity sums its couplings to the others by the heat flux, and we gave that sum's delta function a Gaussian's standard deviation of 0.31 meV, which is four spacings of the lower half of the modes. The modes have Bose–Einstein statistics, and the structure is frozen at every temperature. Anharmonicity, the long free paths of sound waves, any electrons' heat and a film's interfaces are left out.", "known_error": "It usually reads low, and it failed its check on changes. For about 35 chalcogenide glasses and films at room temperature, it gave a median of about 0.75 of the measured value, and 0.6 to 1.15 for eight in ten. Most bulk selenides read about 0.7, as did Ge₂Sb₂Te₅, the best-measured film, while one laboratory's films and two Te-rich glasses mostly read high. It followed the changes among bulk Ge–Ga–Se glasses, but among like tellurides it did worse than assuming none. Other temperatures are unchecked, and many such glasses soften or crystallise below 600 K.", "at_300_k_w_per_m_k": 0.175, "along_x_y_and_z_at_300_k_w_per_m_k": [0.182, 0.178, 0.164], "by_temperature_w_per_m_k": {"100 K": 0.162, "150 K": 0.169, "200 K": 0.172, "250 K": 0.174, "300 K": 0.175, "400 K": 0.175, "500 K": 0.176, "600 K": 0.176}}, "notes_on_the_results": {"remarks": ["4 of the 6 melts showed Bragg peaks at first, and ended amorphous only when cooled again, faster."]}, "run_times": ["r²SCAN+rVV10 relaxation, perturbation theory and Allen–Feldman sums in our DFT code (100 atoms): 1,174 s on 16 vCPUs (AMD EPYC)."]}